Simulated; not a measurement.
{"formula": "Rb2AgCl3", "space_group": "Pnma", "property": "surface energy and band edges", "of": {"face": "(1 0 1)", "termination": "Ag, with 2 Cl at 0.63 Å beneath it as cut"}, "method": {"name": "r²SCAN+rVV10 on a slab, with HSE06 for the band edges that are marked so", "program": "dft", "known_error": "In our tests on ten faces, ionisation energies were on average 0.4 eV off in HSE06 and 0.8 in r²SCAN, and up to 1.1 and 1.7 too low (MgO), and seven faces' affinities 0.3 and 0.4 eV off on average, and up to 0.9 and 1.2; the surface energy is untested."}, "notes": ["The band edges are the crystal's own, and leave out the face's states in the gap.", "The cut parts a slightly buckled plane of atoms, and a face that ends in the whole plane can have very different values.", "The cut breaks 11.3 Rb–Cl (3.27 to 3.42 Å) and 2.3 Ag–Cl (2.58 Å) bonds per nm², for the two new faces together.", "The slab is bare and stoichiometric. A learned potential (PET-OMat) chose its cut and starting positions, from which r²SCAN+rVV10 relaxed it, with its middle held. A reconstruction may have been missed.", "The remaining notes are on the crystal's structure and ground state.", "r²SCAN+rVV10 puts Cu's and Ag's filled d levels too high, so such a compound's gap is typically 1 to 2 eV too narrow, and can close."], "structure": {"cell": {"a": 9.065, "b": 4.446, "c": 17.639}, "sites": [["Rb", "4c", 0.0723, 0.25, 0.2122], ["Rb", "4c", 0.2434, 0.25, 0.9584], ["Ag", "4c", 0.1231, 0.25, 0.6328], ["Cl", "4c", 0.0057, 0.25, 0.4023], ["Cl", "4c", 0.1925, 0.25, 0.7752], ["Cl", "4c", 0.3831, 0.25, 0.5732]], "relaxed_in": "r²SCAN+rVV10", "starting_structure": "a measured one from the Crystallography Open Database", "slab": {"atoms": 72, "thickness_A": 24.2, "surface_cell": {"a": 4.45, "b": 19.83, "gamma": 90.0}}}, "values": {"surface_energy_J_per_m2": 0.31, "ionisation_energy_eV": 6.26, "electron_affinity_eV": 2.77, "ionisation_energy_hse06_eV": 6.95, "electron_affinity_hse06_eV": 2.45, "gap_at_face_eV": 3.22, "filled_surface_states_above_valence_top_eV": 0.27, "tensile_surface_stress_averaged_over_directions_N_per_m": 0.1, "outer_atoms_move_out_from_slab_middle_A": {"Ag": -0.58}}, "ground_state": {"method": "r²SCAN+rVV10", "program": "dft", "energy_above_hull_meV_per_atom": 0, "magnetic_order": "none"}, "notes_on_the_results": {"notes": ["Another cut of this face gives 0.29 J/m²."]}, "run_times": {"this_property": ["The learned potential PET-OMat, first guess at the structure, which DFT may not use (24 atoms): 8 s on 4 vCPUs (AMD EPYC).", "The learned potential PET-OMat, screening and relaxations of candidate slabs, 3 runs (at most 128 atoms): from 98 s (1 face) to 6.8 min (14 faces) on 16 vCPUs, summing to 11 min.", "r²SCAN+rVV10 single point, 15 runs (cell with vacuum): from 13 s (24 atoms, 15 k-points) to 65 s (72 atoms, 10 k-points) on 16 vCPUs (AMD EPYC), summing to 8.2 min.", "r²SCAN+rVV10 single point, 4 runs (24 atoms): from 23 s (6 k-points, cell with vacuum) to 26 s (30 k-points) on 4 vCPUs (AMD EPYC), summing to 99 s.", "r²SCAN+rVV10 relaxation in a fixed cell, 10 runs (cell with vacuum): from 18 s (24 atoms, 8 k-points, 5 steps) to 62 s (72 atoms, 4 k-points, 6 steps) on 16 vCPUs (AMD EPYC), summing to 6.0 min.", "r²SCAN+rVV10 single point with band energies, 5 runs (cell with vacuum): from 65 s (48 atoms, 15 k-points, bands at 21 k-points) to 3.3 min (72 atoms, 10 k-points, bands at 21 k-points) on 16 vCPUs (AMD EPYC), summing to 11 min.", "r²SCAN+rVV10 single point with band energies, 2 runs (24 atoms, bands at 1 k-point): 17 s (10 k-points) and 21 s (18 k-points) on 4 vCPUs (AMD EPYC).", "HSE06 single point (24 atoms, 10 k-points): 18 s on 32 vCPUs (AMD EPYC).", "HSE06 single point, 5 runs (cell with vacuum): from 48 s (24 atoms, 6 k-points) to 1.7 min (48 atoms, 3 k-points) on 16 vCPUs (AMD EPYC), summing to 6.8 min.", "Together these used 12 vCPU-hours.", "These runs were for 5 cuts of its faces together."]}}